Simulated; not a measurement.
{"formula": "Ca3SbP", "space_group": "R3c", "property": "refractive index and optical absorption", "method": {"name": "r²SCAN+rVV10 by independent particles, moved to HSE06's gap, without excitons, local fields, phonons or spin–orbit coupling", "program": "dft", "known_error": "In our tests on 54 crystals with direct gaps over 1.2 eV, it missed the refractive index measured below the gap by 3% on average, while Abbe numbers were about a quarter too high, and absorption near the edge was often only half the measured."}, "notes": ["If p, d or f levels of Sb form a band edge, spin–orbit coupling mixes them, which can brighten a weak or forbidden transition, though not one that parity forbids, and can shrink the spread between polarisations.", "The onsets share the error of HSE06's gap. In our tests on 150 semiconductors to which it gave 1 to 4 eV, HSE06 missed the measured gap by 0.3 eV on average, and was up to about 1 eV too narrow in ionic ones.", "Coordinates of k are in the reciprocal axes of the conventional cell.", "The remaining notes are on the crystal's structure and ground state.", "The gap in r²SCAN+rVV10 is typically 20 to 30% too narrow, by our tests."], "caution": "Some of these results are doubtful; see the notes after them.", "structure": {"cell": {"a": 7.636, "c": 18.436}, "sites": [["Ca", "18b", 0.0178, 0.415, 0], ["Sb", "6a", 0, 0, 0.4725], ["P", "6a", 0, 0, 0.2391]], "relaxed_in": "r²SCAN+rVV10", "starting_structure": "a calculated one from the Alexandria database"}, "values": {"refractive_index_at_long_wavelengths": 2.78, "electronic_permittivity": 7.74, "refractive_index_at_589_nm": 3.47, "refractive_index_at_589_nm_by_polarisation": {"across c": 3.46, "along c": 3.51}, "birefringence_at_long_wavelengths": 0.011, "birefringence_at_589_nm": 0.051, "abbe_number": null, "onset_of_direct_absorption_at_1_per_μm_eV": 2.08, "onset_above_band_gap_eV": 0.08, "onset_of_direct_absorption_at_10_per_μm_eV": 2.46, "direct_absorption_at_589_nm_per_μm": 1.2, "efficiency_of_an_ideal_solar_cell_0.5_μm_thick_by_direct_absorption_percent": 20.4}, "ground_state": {"method": "r²SCAN+rVV10", "program": "dft", "energy_above_hull_meV_per_atom": 39, "magnetic_order": "none"}, "notes_on_the_results": {"notes": ["Every transition is moved up by 0.22 eV, which makes the least direct gap 2.00 eV, as in HSE06. That is also its band gap.", "The transition across r²SCAN+rVV10's least direct gap, at a point near k = (0.06, 0, 0.02), is weak: its Kane energy 2|p|²/m is 0.60 eV, as a mean over polarisations (0.64 across c and 0.53 along c). That is summed over the 2 transitions within about 0.03 eV of the lowest. The first transition at that point whose mean Kane energy is 1 eV or more lies 0.20 eV higher.", "Some polarisation reaches 1 per μm at 2.05 eV, and at 2.14 eV all of them do, a spread of 0.08 eV. By axis, it is first reached at 2.05 eV across c and 2.14 eV along c.", "Up to 9 eV, the mean ε₂, smoothed by 0.1 eV, has a peak of 17 at 3.4 eV.", "Light of 589 nm lies above the direct gap, so the index there is the real part of a complex one, which we haven't tested and which can change fast with the wavelength. The mean index rises by 0.8091 from 656 to 486 nm, for an Abbe number of 3.1, which doesn't count, since the crystal absorbs at or near those wavelengths.", "Sunlight (AM1.5G) offers 14.6 mA/cm² above the band gap of 2.00 eV, of which a film 500 nm thick on a mirror, with no reflection at its front, absorbs 13.1. With only the radiative loss of a perfect absorber with that gap, a film's efficiency would be 20.4%.", "Spin–orbit coupling, which is left out, narrows the least direct gap by 0.06 eV, and may move the onsets by as much.", "The remaining notes are on the crystal's structure and ground state.", "The crystal lies 39 meV per atom above another structure of this formula, one from Alexandria in space group Pnma."]}, "run_times": {"this_property": ["HSE06 single point with band energies (10 atoms, 3×3×3 k-mesh, bands at 4 k-points): 41 s on 16 vCPUs (AMD EPYC).", "r²SCAN+rVV10 single point with independent-particle optics (10 atoms, 4×4×4 k-mesh, 135 bands, k·p interpolation between the k-points): 39 s on 4 vCPUs (AMD EPYC).", "r²SCAN+rVV10 single point with independent-particle optics (10 atoms, 4×4×4 k-mesh, 1 k-point for the optics, 50 empty bands): 23 s on 4 vCPUs (AMD EPYC).", "Together these used 15 vCPU-minutes."]}}